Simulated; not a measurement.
{"material": "amorphous Si₇₈Mg₂₂ oxynitride with 62% N", "family": "silicate glasses and oxynitrides", "design": {"base": "Si", "second": "Mg", "second_percent": 22, "third": null, "third_percent": 0, "fourth": null, "fourth_percent": 0, "nitrogen": 62}, "nominal_atomic_percent": {"Mg": 9.33, "N": 35.72, "O": 21.89, "Si": 33.07}, "method": "One cell of this glass, which learned potentials quenched from the melt and DFT then relaxed. One cell's values scatter about the glass's. Springs kept the hot anions from pairing. So fast a quench leaves more disorder than a real glass has, and the composition may really crystallise or unmix. VASP then calculated the cells in r²SCAN+rVV10 at one k-point, without spin. A cell counts as relaxed if no force is over 0.15 eV/Å. A learned potential proposes how the ions follow a strain or a field, and directions in which it slides are pinned. That can leave one cell's modulus a fifth too high. The moduli are Voigt's averages, an upper bound. Neighbours are counted within 1.32 times the cation's usual distance to its three nearest anions, and their means are over the cations. The mean bond length averages each kind of bond's median. The formation energy is from the elements' crystals and molecules, whose runs had their own cutoff and k-meshes, with no correction. The electrons' responses are plain r²SCAN's. The spectrum is of independent electrons on a finer mesh, with the empty bands raised by HSE06's shift. Tauc's line is fitted where α is 30,000 to 200,000 per cm, and no gap is given where it ends well below the cells' lowest transitions. The index is at 633 nm, from ε∞ in a finite field, with that spectrum's dispersion.", "check_against_measurements": {"summary": "Against measurements on dense films and bulk glasses of oxides and oxynitrides, this method's mean error, and its root-mean-square error in a change, were: density 1% low and 5% (45 cases); Young's modulus 18% low and 21% (29 cases); index 1% high and 3% (34 cases); dielectric constant κ 3% low and 37% (76 cases); Tauc gap 13% low and 23% (31 cases, and 1 with no value). Over amorphous materials of all sorts, they were 1% high and 2% for 50 bond lengths, and 1% high and 13% for 53 coordination numbers. No formation energy or thermal conductivity was compared.", "properties": {"density": {"bar": "met", "least_change_taken_as_resolved": "12%"}, "Young's modulus": {"bar": "missed, with an error in a change of 21% (23% among films), against a bar of 11% and 64% for predicting no change", "least_change_taken_as_resolved": "26%"}, "refractive index": {"bar": "missed, with an error in a change of 4.1% among films, against a bar of 3.5% and 19% for predicting no change", "least_change_taken_as_resolved": "7%"}, "dielectric constant κ": {"bar": "missed, with an error in a change of 37% (45% among films), against a bar of 15% and 90% for predicting no change", "least_change_taken_as_resolved": "45%"}, "Tauc gap": {"bar": "missed, with an error in a change of 23%, against a bar of 9% and 39% for predicting no change", "least_change_taken_as_resolved": "26%"}, "mean bond length": {"bar": "missed, with an error in a change of 2.7% among films, against a bar of 2% and 22% for predicting no change", "least_change_taken_as_resolved": "4%"}, "mean coordination number": {"bar": "missed, with an error in a change of 13% (15% among films), against a bar of 10% and 69% for predicting no change", "least_change_taken_as_resolved": "17%"}}}, "atoms_in_the_cell": {"Mg": 9, "N": 36, "O": 23, "Si": 34}, "density_g_per_cm3": 2.861, "youngs_modulus_gpa": 180.214, "mean_coordination": 4.186, "mean_bond_length_angstrom": 1.801, "formation_energy_ev_per_atom": -1.776, "bulk_modulus_gpa": 116.003, "shear_modulus_gpa": 72.604, "failures": [], "structure_from_the_learned_potential": {"cubic_cell_side_angstrom": 10.603, "positions_angstrom": {"Mg": [[4.856, 5.582, 4.968], [0.779, 0.828, 0.257], [9.466, 6.723, 1.987], [6.779, 3.014, 6.6], [3.332, 8.889, 4.011], [10.246, 5.884, 9.69], [2.175, 5.982, 1.942], [0.422, 7.812, 6.176], [8.577, 9.62, 2.546]], "N": [[9.31, 2.646, 3.556], [3.291, 10.586, 8.539], [1.324, 8.522, 10.368], [6.917, 9.507, 10.119], [5.279, 0.796, 1.17], [4.203, 7.279, 6.084], [2.427, 0.091, 1.213], [2.494, 8.047, 2.299], [6.766, 3.4, 2.149], [5.645, 1.295, 7.195], [0.069, 0.472, 6.475], [7.906, 1.275, 5.715], [6.782, 6.842, 5.691], [9.268, 6.683, 5.817], [3.139, 7.687, 8.641], [0.671, 6.624, 8.132], [7.985, 7.76, 3.248], [0.446, 2.448, 1.452], [8.041, 10.501, 7.89], [9.106, 2.298, 8.061], [9.919, 3.685, 9.864], [5.448, 8.327, 8.253], [1.196, 1.3, 4.077], [4.203, 8.981, 0.105], [8.063, 4.682, 6.946], [0.494, 6.507, 3.326], [7.513, 0.767, 2.719], [1.533, 3.995, 3.39], [9.67, 10.199, 10.311], [5.175, 5.493, 8.394], [2.771, 0.888, 6.368], [1.123, 9.051, 4.6], [4.173, 4.885, 3.037], [7.691, 1.618, 10.472], [8.143, 5.046, 4.119], [10.354, 8.798, 2.026]], "O": [[9.453, 7.331, 0.069], [3.015, 5.169, 7.45], [7.955, 7.374, 8.237], [6.608, 6.73, 10.25], [9.483, 10.549, 4.119], [9.272, 4.627, 1.701], [5.114, 4.688, 0.412], [3.525, 2.734, 4.622], [3.827, 2.805, 8.19], [3.686, 0.322, 3.646], [7.247, 4.15, 9.555], [5.145, 4.079, 6.195], [3.43, 2.497, 2.05], [0.944, 5.209, 0.589], [10.463, 4.252, 5.24], [1.034, 1.488, 8.747], [6.215, 9.561, 5.798], [1.511, 5.958, 5.711], [0.822, 3.932, 7.615], [6.237, 6.142, 2.246], [6.179, 8.931, 1.86], [5.25, 8.002, 3.95], [1.119, 9.197, 7.694]], "Si": [[0.859, 5.244, 4.361], [3.194, 3.548, 3.26], [4.033, 1.233, 7.597], [2.619, 9.051, 0.881], [6.793, 8.022, 9.239], [0.065, 2.831, 8.512], [2.798, 1.293, 4.732], [8.313, 3.888, 2.864], [3.688, 0.893, 1.934], [6.776, 0.206, 6.7], [4.033, 9.115, 8.998], [8.424, 1.236, 4.031], [5.529, 4.686, 1.991], [0.912, 8.188, 3.082], [8.086, 6.75, 4.54], [8.156, 0.02, 9.685], [4.321, 4.214, 7.575], [0.446, 2.53, 3.135], [9.113, 0.933, 7.009], [4.386, 6.98, 7.768], [1.442, 5.392, 7.281], [6.365, 7.661, 2.76], [6.798, 1.679, 1.494], [6.059, 5.26, 9.811], [5.604, 9.784, 0.617], [5.617, 8.066, 5.617], [10.279, 8.747, 0.332], [8.33, 2.923, 9.552], [10.589, 3.91, 0.84], [1.599, 0.244, 7.552], [1.527, 7.97, 8.768], [0.359, 10.582, 4.825], [7.897, 6.395, 6.961], [9.047, 4.866, 5.606]]}}, "structure_relaxed_by_dft": {"cubic_cell_side_angstrom": 10.59, "positions_angstrom": {"Mg": [[4.836, 5.601, 4.944], [0.785, 0.821, 0.248], [9.457, 6.718, 1.986], [6.745, 3.015, 6.538], [3.329, 8.857, 4.041], [10.21, 5.878, 9.673], [2.167, 5.975, 1.939], [0.421, 7.794, 6.176], [8.562, 9.61, 2.542]], "N": [[9.3, 2.638, 3.541], [3.292, 10.571, 8.521], [1.324, 8.513, 10.365], [6.898, 9.504, 10.092], [5.273, 0.787, 1.17], [4.176, 7.285, 6.059], [2.424, 0.086, 1.213], [2.498, 8.03, 2.312], [6.754, 3.395, 2.15], [5.633, 1.311, 7.178], [0.069, 0.474, 6.471], [7.894, 1.275, 5.703], [6.77, 6.842, 5.702], [9.256, 6.65, 5.82], [3.126, 7.683, 8.629], [0.664, 6.619, 8.118], [7.989, 7.749, 3.256], [0.443, 2.44, 1.439], [8.027, 10.494, 7.877], [9.112, 2.292, 8.056], [9.908, 3.691, 9.847], [5.437, 8.31, 8.225], [1.192, 1.291, 4.071], [4.202, 8.955, 0.109], [8.054, 4.657, 6.951], [0.489, 6.493, 3.328], [7.508, 0.765, 2.704], [1.527, 3.987, 3.371], [9.655, 10.192, 10.307], [5.183, 5.488, 8.374], [2.763, 0.885, 6.355], [1.124, 9.033, 4.608], [4.17, 4.89, 3.039], [7.673, 1.618, 10.446], [8.137, 5.031, 4.119], [10.34, 8.787, 2.034]], "O": [[9.443, 7.326, 0.078], [3.026, 5.207, 7.459], [7.957, 7.363, 8.234], [6.586, 6.736, 10.243], [9.467, 10.527, 4.115], [9.263, 4.623, 1.693], [5.095, 4.69, 0.414], [3.516, 2.734, 4.616], [3.804, 2.811, 8.168], [3.682, 0.315, 3.639], [7.244, 4.161, 9.58], [5.126, 4.096, 6.166], [3.435, 2.496, 2.047], [0.946, 5.211, 0.58], [10.461, 4.224, 5.248], [1.04, 1.478, 8.743], [6.195, 9.57, 5.775], [1.519, 5.939, 5.7], [0.863, 3.915, 7.614], [6.246, 6.133, 2.246], [6.201, 8.921, 1.854], [5.251, 7.981, 3.943], [1.109, 9.188, 7.693]], "Si": [[0.856, 5.227, 4.355], [3.188, 3.55, 3.252], [4.023, 1.237, 7.581], [2.619, 9.032, 0.892], [6.78, 8.015, 9.221], [0.076, 2.829, 8.505], [2.793, 1.29, 4.722], [8.301, 3.882, 2.861], [3.686, 0.891, 1.928], [6.764, 0.216, 6.69], [4.034, 9.101, 8.988], [8.412, 1.232, 4.019], [5.523, 4.683, 1.99], [0.912, 8.173, 3.087], [8.073, 6.733, 4.544], [8.146, 0.027, 9.671], [4.317, 4.217, 7.56], [0.444, 2.516, 3.122], [9.101, 0.936, 6.998], [4.352, 6.959, 7.745], [1.446, 5.39, 7.275], [6.373, 7.654, 2.761], [6.789, 1.677, 1.482], [6.046, 5.262, 9.804], [5.601, 9.766, 0.617], [5.607, 8.066, 5.623], [10.271, 8.743, 0.34], [8.319, 2.927, 9.533], [10.583, 3.908, 0.832], [1.597, 0.243, 7.545], [1.515, 7.962, 8.765], [0.357, 10.561, 4.825], [7.885, 6.371, 6.965], [9.042, 4.838, 5.609]]}}, "run_times": ["melt and quench on the learned potential PET-MAD-S 1.6 (with VASP's single points, to correct its pressure), 6 runs (99 to 102 atoms): 3,018 to 4,022 s each on 4 vCPUs (Intel Xeon).", "r²SCAN+rVV10 relaxation in VASP, 6 runs (99 to 102 atoms): 152 to 387 s each on 16 vCPUs (AMD EPYC, Intel Xeon).", "r²SCAN response to a field in VASP, 4 runs (99 to 102 atoms): 890 to 1,543 s each on 16 vCPUs (AMD EPYC, Intel Xeon).", "r²SCAN+rVV10 force constants in VASP, 4 runs (99 to 102 atoms): 345 to 666 s each on 16 vCPUs (AMD EPYC, Intel Xeon).", "r²SCAN+rVV10 elastic constants in VASP, 6 runs (99 to 102 atoms): 526 to 995 s each on 16 vCPUs (AMD EPYC, Intel Xeon).", "HSE06 levels in VASP, 4 runs (99 to 102 atoms): 74 to 169 s each on 16 vCPUs (AMD EPYC, Intel Xeon).", "r²SCAN optical spectrum in VASP, 4 runs (99 to 102 atoms): 458 to 578 s each on 16 vCPUs (AMD EPYC, Intel Xeon)."]}